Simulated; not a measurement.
{"material": "amorphous Si₅₆Zr₂₂Ge₁₃Al₉ oxide", "family": "silicate glasses and oxynitrides", "design": {"base": "Si", "second": "Al", "second_percent": 9, "third": "Ge", "third_percent": 13, "fourth": "Zr", "fourth_percent": 22, "nitrogen": 0}, "nominal_atomic_percent": {"Al": 3.05, "Ge": 4.4, "O": 66.16, "Si": 18.95, "Zr": 7.45}, "method": "The learned potential PET-MAD-S 1.6 cooled 6 melts of about 100 atoms (starting temperature 3800 to 4200 K) at 83 to 93 K/ps, with its pressure corrected to DFT's, to 45% of their starting temperature, and then to 300 K in a few ps. r²SCAN+rVV10 then relaxed each glass's atoms and volume at 0 K. Springs kept the hot anions from pairing. So fast a quench leaves more disorder than a real glass has, and the composition may really crystallise or unmix. VASP then calculated the cells in r²SCAN+rVV10 at one k-point, without spin. A cell counts as relaxed if no force is over 0.15 eV/Å. A learned potential proposes how the ions follow a strain or a field, and directions in which it slides are pinned. That can leave one cell's modulus a fifth too high. The moduli are Voigt's averages, an upper bound. Neighbours are counted within 1.32 times the cation's usual distance to its three nearest anions, and their means are over the cations. The mean bond length averages each kind of bond's median. The formation energy is from the elements' crystals and molecules, whose runs had their own cutoff and k-meshes, with no correction. The electrons' responses are plain r²SCAN's. The spectrum is of independent electrons on a finer mesh, with the empty bands raised by HSE06's shift. Tauc's line is fitted where α is 30,000 to 200,000 per cm, and no gap is given where it ends well below the cells' lowest transitions. The index is at 633 nm, from ε∞ in a finite field, with that spectrum's dispersion.", "check_against_measurements": {"summary": "Against measurements on dense films and bulk glasses of oxides and oxynitrides, this method's mean error, and its root-mean-square error in a change, were: density 1% low and 5% (45 cases); Young's modulus 18% low and 21% (29 cases); index 1% high and 3% (34 cases); dielectric constant κ 3% low and 37% (76 cases); Tauc gap 13% low and 23% (31 cases, and 1 with no value). Over amorphous materials of all sorts, they were 1% high and 2% for 50 bond lengths, and 1% high and 13% for 53 coordination numbers. No formation energy or thermal conductivity was compared.", "properties": {"density": {"bar": "met", "least_change_taken_as_resolved": "12%"}, "Young's modulus": {"bar": "missed, with an error in a change of 21% (23% among films), against a bar of 11% and 64% for predicting no change", "least_change_taken_as_resolved": "26%"}, "refractive index": {"bar": "missed, with an error in a change of 4.1% among films, against a bar of 3.5% and 19% for predicting no change", "least_change_taken_as_resolved": "7%"}, "dielectric constant κ": {"bar": "missed, with an error in a change of 37% (45% among films), against a bar of 15% and 90% for predicting no change", "least_change_taken_as_resolved": "45%"}, "Tauc gap": {"bar": "missed, with an error in a change of 23%, against a bar of 9% and 39% for predicting no change", "least_change_taken_as_resolved": "26%"}, "mean bond length": {"bar": "missed, with an error in a change of 2.7% among films, against a bar of 2% and 22% for predicting no change", "least_change_taken_as_resolved": "4%"}, "mean coordination number": {"bar": "missed, with an error in a change of 13% (15% among films), against a bar of 10% and 69% for predicting no change", "least_change_taken_as_resolved": "17%"}}}, "density_g_per_cm3": {"mean": 3.121, "standard_error": 0.04, "cells": 6}, "youngs_modulus_gpa": {"mean": 72.766, "standard_error": 3.59, "cells": 6}, "refractive_index": {"mean": 1.643, "standard_error": 0.013, "cells": 4}, "static_dielectric_constant": {"mean": 6.604, "standard_error": 0.305, "cells": 4}, "tauc_gap_ev": {"mean": 5.801, "standard_error": 0.122, "cells": 4}, "mean_coordination": {"mean": 4.397, "standard_error": 0.038, "cells": 6}, "mean_bond_length_angstrom": {"mean": 1.776, "standard_error": 0.005, "cells": 6}, "formation_energy_ev_per_atom": {"mean": -2.935, "standard_error": 0.009, "cells": 6}, "reuss_lower_bound_on_youngs_modulus_gpa": 64.667, "neighbours": {"Al": {"O": {"number": 4.222, "median_distance_angstrom": 1.764}}, "Ge": {"O": {"number": 4.111, "median_distance_angstrom": 1.75}}, "O": {"Al": {"number": 0.19, "median_distance_angstrom": 1.764}, "Ge": {"number": 0.278, "median_distance_angstrom": 1.75}, "Si": {"number": 1.145, "median_distance_angstrom": 1.622}, "Zr": {"number": 0.634, "median_distance_angstrom": 2.069}}, "Si": {"O": {"number": 4.009, "median_distance_angstrom": 1.622}}, "Zr": {"O": {"number": 5.622, "median_distance_angstrom": 2.069}}}, "spectrum": {"note": "Near and below the gap it includes the defect states that so fast a quench leaves.", "photon_energy_ev": [4.8, 5.3, 5.8, 6.3, 6.8, 7.3, 7.8, 8.3, 8.8], "epsilon_2": [0.0, 0.001, 0.046, 0.196, 0.532, 1.309, 1.758, 1.849, 1.782]}, "notes_on_the_results": {"remarks": ["HSE06's highest filled and lowest empty levels at Γ, which may be a defect's, lie 5.84, 5.53, 5.05, 5.49 eV apart in the cells. It puts the six levels on each side of the gap 1.23 eV further apart, on average, than r²SCAN does.", "Tauc's line is fitted to the cells' mean r²SCAN spectrum of independent electrons, raised by that much, where α is 30,000 to 200,000 cm⁻¹. α first reaches 10,000 cm⁻¹ at 6.00 eV and 100,000 cm⁻¹ at 6.90 eV.", "The cells' own indices are 1.634, 1.617, 1.643, 1.678, and those cells' mean density is 3.125 g/cm³."]}, "run_times": ["melt and quench on the learned potential PET-MAD-S 1.6 (with VASP's single points, to correct its pressure), 6 runs (100 to 101 atoms): 6,429 to 18,368 s each on 4 vCPUs (AMD EPYC).", "r²SCAN+rVV10 relaxation in VASP, 6 runs (100 to 101 atoms): 475 to 1,329 s each on 16 vCPUs (AMD EPYC, Intel Xeon).", "r²SCAN response to a field in VASP, 4 runs (100 to 101 atoms): 973 to 3,204 s each on 16 vCPUs (AMD EPYC).", "r²SCAN response to a field in VASP (again, by damped steps, as the Born charges had missed their sum rule), 2 runs (100 to 101 atoms): 1,821 to 2,164 s each on 16 vCPUs (AMD EPYC, Intel Xeon).", "r²SCAN+rVV10 force constants in VASP, 4 runs (100 to 101 atoms): 945 to 1,862 s each on 16 vCPUs (AMD EPYC, Intel Xeon).", "r²SCAN+rVV10 elastic constants in VASP, 6 runs (100 to 101 atoms): 1,563 to 3,244 s each on 16 vCPUs (AMD EPYC, Intel Xeon).", "HSE06 levels in VASP, 4 runs (100 to 101 atoms): 204 to 349 s each on 16 vCPUs (AMD EPYC, Intel Xeon).", "r²SCAN optical spectrum in VASP, 4 runs (100 to 101 atoms): 603 to 1,096 s each on 16 vCPUs (AMD EPYC, Intel Xeon)."]}